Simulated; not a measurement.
{"formula": "GaAlP2", "space_group": "I-42d", "property": "self-trapping of a carrier as a small polaron", "of": {"carrier": "hole"}, "method": {"name": "r²SCAN supercell at one k-point, searched from several distortions in PBEsol, with the carrier's self-interaction avoided by taking its energy from an orbital of the distorted, neutral cell and its forces from a run with a twentieth of it", "program": "VASP 6.6.1, with our DFT code for the permittivities", "known_error": "In 34 cases in oxides and halides, of which only three were free holes, it agreed with measurement on whether a carrier traps itself."}, "notes": ["A starting distortion around a single atom was calculated for P and Ga, and for no other element.", "The remaining notes are on the crystal's structure and ground state.", "The gap in r²SCAN is typically 20 to 30% too narrow, by our tests."], "caution": "Some of these results are doubtful; see the notes after them.", "values": {"trapping_energy_eV": 0.0}, "structure": {"cell": {"a": 5.465, "c": 10.935}, "sites": [["Ga", "4a", 0, 0, 0], ["Al", "4b", 0, 0, 0.5], ["P", "8d", 0.2496, 0.25, 0.125]], "relaxed_in": "r²SCAN", "starting_structure": "a calculated one from the Alexandria database"}, "ground_state": {"method": "r²SCAN", "program": "our DFT code", "energy_above_hull_meV_per_atom": 4, "magnetic_order": "none"}, "notes_on_the_results": {"notes": ["The supercell has 48 atoms, and its images lie 10.2 Å apart. In that cell, at one mean-value k-point, away from Γ, VASP relaxed two starting distortions with PBEsol, in which none bound the hole, and then the likeliest of them with r²SCAN. In r²SCAN, at that k-point, the undistorted cell's highest filled orbital is 76% on P and 19% on Ga, counting only what lies within spheres about the atoms.", "No self-trapped hole was found. From the likeliest starting structure it spread too far to count as localised in both functionals, even when the forces that it exerts on the atoms were artificially increased. So the trapping energy is given as 0. A large polaron, wider than the cell, isn't ruled out.", "Another form of this crystal is 1 meV per atom lower, so this one may be unstable to a distortion that this supercell can't hold."]}, "run_times": {"this_property": ["Our DFT code, r²SCAN single point (8 atoms, 75 k-points): 6 s on 4 vCPUs (AMD EPYC).", "Our DFT code, r²SCAN DFPT Γ-point phonons, permittivity and Born charges with their ground state (8 atoms, 5×5×5 k-mesh, further k-points of its own for the field's response): 27 s on 16 vCPUs (AMD EPYC)."]}}